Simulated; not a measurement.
{"formula": "ScCo", "space_group": "Pm-3m", "property": "vacancy", "of": {"defect": "Sc vacancy", "ends_as": "Co on Sc's site beside a vacancy of Co", "charge": 0}, "method": {"name": "r²SCAN supercell, relaxed in a fixed cell", "program": "dft", "known_error": "In 25 pure metals the vacancy's energy was 0.3 eV from the measured one on average and up to 1.1 eV off; no alloy or metallic compound was checked, and of magnetic compounds only two oxides, whose O vacancies were 0.3 and 0.9 eV too high."}, "notes": ["It is in an antiferromagnetic supercell of 48 atoms that repeats every 9.4 Å.", "In the compound the chemical potential of Sc is at most its element's, and wherever it is lower, the vacancy costs less by as much.", "The remaining notes are on the crystal's structure and ground state.", "r²SCAN can give a metal moments that are too large, or that the real one lacks, and can choose the wrong order."], "caution": "The crystal's structure or ground state is in some doubt; see the notes after the results.", "values": {"formation_energy_with_its_atom_put_in_its_element_eV": 3.1, "the_same_with_no_atom_moved_eV": 4.39, "element_as": "hcp Sc (space group P6_3/mmc, ferromagnetic in r²SCAN, unlike the real metal; the moments lower that metal by about 40 meV per Sc atom)", "change_of_net_moment_muB": 1.2}, "structure": {"cell": {"a": 3.138}, "sites": [["Sc", "1a", 0, 0, 0], ["Co", "1b", 0.5, 0.5, 0.5]], "relaxed_in": "r²SCAN", "starting_structure": "a measured one from the Crystallography Open Database"}, "ground_state": {"method": "r²SCAN", "program": "dft", "energy_above_hull_meV_per_atom": 0, "magnetic_order": "antiferromagnetic"}, "notes_on_the_results": {"notes": ["Relaxing moves the nearest atoms: 8 Co by up to 2.54 Å inwards; 6 Sc by up to 0.14 Å inwards. One Co atom moves into the empty site and leaves its own, so the defect is an antisite beside a vacancy of Co. The distances that shorten by 0.4 Å or more, to under 3.6 Å, are 1 Co–Co from 4.47 to 2.44 Å, 2 Co–Co from 3.16 to 2.50 Å, 3 Co–Sc from 5.20 to 3.10 Å, 2 Co–Co from 4.42 to 2.76 Å and 1 Co–Co from 5.44 to 2.75 Å.", "A learned potential (PET-OMat) gave DFT its first guess. It also pushed the atoms around this vacancy to look for other minima, and the lowest that it reached in that way led DFT to the form that counts. Such a search can miss a still lower one. Also relaxed: the same site from its first guess, 1.02 eV higher (its largest move is Sc's 0.18 Å). That comparison is only on the relaxation's coarser k-points.", "The remaining notes are on the crystal's structure and ground state.", "In its magnetic order, a distortion strains the crystal by up to 1.5%, which is averaged out in the structure that is given."]}, "run_times": {"this_property": ["The learned potential PET-OMat, relaxations of a supercell with a vacancy (47 atoms, 1 defect position): 41 s on 16 vCPUs (AMD EPYC).", "r²SCAN relaxation in a fixed cell, 3 runs (24 k-points, spin-polarised): from 76 s (47 atoms, 4 steps) to 3.6 min (47 atoms, 5 steps) on 16 vCPUs (AMD EPYC), summing to 6.6 min.", "r²SCAN single point, 2 runs (4 atoms, spin-polarised): 7 s (288 k-points) and 42 s (2,592 k-points) on 4 vCPUs (Intel Xeon 6975P-C).", "r²SCAN single point, 2 runs (47 atoms, spin-polarised): 1.9 min (24 k-points) and 9.4 min (6×6×6 k-mesh) on 16 vCPUs (AMD EPYC).", "Together these used 5.0 vCPU-hours.", "Its runs, timed or not, include those on the perfect crystal, but not any shared ones behind its element's energy."]}}